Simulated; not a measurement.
{"formula": "C2H5N4O3PZn", "space_group": "P2_1/c", "property": "effective masses", "method": {"name": "r²SCAN+rVV10 without spin–orbit coupling or phonons, as the bare bands' conductivity masses, averaged over each edge's carriers at 300 K", "program": "The DFT code and BoltzTraP2 26.3.1"}, "notes": ["The layers lie in the bc plane.", "A carrier's mass is the harmonic mean over directions.", "The distance to the next band is the least at one k-point, among the states within 0.1 eV of the edge.", "A density-of-states mass gives the effective density of states at 300 K, and can lie under the conductivity mass where a band isn't parabolic.", "Coordinates of k are in the reciprocal axes of the conventional cell.", "The remaining notes are on the crystal's structure and ground state.", "The gap in r²SCAN+rVV10 is typically 20 to 30% too narrow, by our tests."], "caution": "Some of these results are doubtful; see the notes after them.", "values": {"electron_mass_mₑ": 9.7, "electron_masses_by_direction_mₑ": {"along b": 5.4, "at 10° from a": 10, "at 10° from the normal to the ab plane": 39}, "electron_mass_within_layers_mₑ": 8.9, "electron_density_of_states_mass_mₑ": 11, "effective_density_of_conduction_states_at_300_K_per_cm3": 9e+20, "conduction_bottom_at": "near k = (0.26, 0, −0.49)", "distance_to_the_next_conduction_band_eV": 0.0, "hole_mass_mₑ": 22, "hole_masses_by_direction_mₑ": {"at 8° from a": 13, "along b": 31, "at 8° from the normal to the ab plane": 36}, "hole_mass_within_layers_mₑ": 30, "hole_density_of_states_mass_mₑ": 12, "effective_density_of_valence_states_at_300_K_per_cm3": 1.1e+21, "valence_top_at": "Γ", "distance_to_the_next_valence_band_eV": 0.0}, "structure": {"cell": {"a": 9.785, "b": 7.895, "c": 9.186, "beta": 103.49}, "sites": [["Zn", "4e", 0.1791, 0.098, 0.4633], ["C", "4e", 0.3351, 0.6261, 0.5136], ["C", "4e", 0.4727, 0.2034, 0.4373], ["P", "4e", 0.0187, 0.1771, 0.7092], ["O", "4e", 0.0652, 0.204, 0.8782], ["O", "4e", 0.1269, 0.5964, 0.8341], ["O", "4e", 0.1298, 0.0751, 0.6534], ["N", "4e", 0.2372, 0.5502, 0.5684], ["N", "4e", 0.3498, 0.5858, 0.377], ["N", "4e", 0.3723, 0.1444, 0.4658], ["N", "4e", 0.4194, 0.7393, 0.6023], ["H", "4e", -0.008, 0.6632, 0.3589], ["H", "4e", 0.1677, 0.0295, 0.0022], ["H", "4e", 0.2199, 0.5851, 0.669], ["H", "4e", 0.273, 0.5177, 0.307], ["H", "4e", 0.4054, 0.663, 0.3241]], "relaxed_in": "r²SCAN+rVV10", "starting_structure": "a measured one from the Crystallography Open Database"}, "ground_state": {"method": "r²SCAN+rVV10", "program": "dft", "energy_above_hull_meV_per_atom": 119, "magnetic_order": "none"}, "notes_on_the_results": {"on_the_method": {"known_error": "We have no test on bands as narrow as its electrons' and holes', whose masses depend strongly on the functional, and whose real carriers often hop as small polarons."}}, "run_times": {"this_property": ["r²SCAN+rVV10 single point with band energies, 6 runs (64 atoms, 18 k-points): from 11 s (bands at 1 k-point) to 89 s (bands at 320 k-points) on 16 vCPUs (AMD EPYC), summing to 4.5 min.", "BoltzTraP2, band interpolation and Boltzmann transport (64 atoms, 12 bands, 228 irreducible k-points): 5 s on 4 vCPUs (AMD EPYC).", "Together these used 72 vCPU-minutes."]}}